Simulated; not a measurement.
{"formula": "PdGa2Sn", "space_group": "P2_1/m", "property": "Bader charges", "method": {"name": "r²SCAN, with Bader's analysis of the density", "program": "our DFT code", "known_error": "In our tests on over 100 crystals, our DFT code's and VASP's mean charges of an element differed by 0.01 e in the median, and by about 0.3 e at most, in perchlorates, where our DFT code's match a calculation with all the electrons."}, "notes": ["A Bader charge is not an oxidation state: in a salt it's usually smaller, and in an alloy it also counts how the atoms share the space.", "Our own script averages the atoms' charges, and gives any maximum of the density on a bond between two like atoms of a non-metal or metalloid to those atoms.", "Electrons between the atoms, as in an electride, count as an atom's unless the density has a maximum there.", "The values leave out spin–orbit coupling.", "The remaining notes are on the crystal's structure and ground state.", "r²SCAN puts grey tin, the reference for Sn, about 0.1 eV per atom too far below white tin, the metal (against the real difference in Mehl et al., arXiv:2010.07168). So a metal's formation energy can be about 0.1 eV too high for each Sn atom, as our fit to measured intermetallics also finds, with a wide scatter. That changes its energy above the hull only where elemental Sn is a competing phase."], "caution": "The crystal's structure or ground state is in some doubt; see the notes after the results.", "structure": {"cell": {"a": 3.949, "b": 8.165, "c": 4.766, "beta": 103.99}, "sites": [["Pd", "2e", 0.2578, 0.25, 0.4771], ["Ga", "4f", 0.3405, 0.5396, 0.714], ["Sn", "2e", 0.9002, 0.25, 0.9018]], "relaxed_in": "r²SCAN", "starting_structure": "a calculated one from the Alexandria database"}, "values": {"mean_charges_e": {"Pd": -0.79, "Ga": 0.2, "Sn": 0.4}, "mean_basin_volumes_Å3": {"Pd": 19.5, "Ga": 16.7, "Sn": 21.6}}, "ground_state": {"method": "r²SCAN", "program": "our DFT code", "energy_above_hull_meV_per_atom": 143, "magnetic_order": "none"}, "notes_on_the_results": {"notes": ["The remaining notes are on the crystal's structure and ground state.", "Started from a learned potential's guess instead, DFT relaxes the crystal into another form, with space group Cmcm and 18.79 Å³ per atom, which is 7 meV per atom lower, and which the energy above the hull doesn't count."]}, "run_times": {"this_property": ["Our DFT code, r²SCAN single point with Bader charges (8 atoms, 576 k-points): 13 s on 16 vCPUs (Intel Xeon)."]}}